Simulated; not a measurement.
{"formula": "Sr2FeO3Cl", "space_group": "P4/nmm", "property": "effective masses", "method": {"name": "r²SCAN+U without spin–orbit coupling or phonons, as the bare bands' conductivity masses, averaged over each edge's carriers at 300 K", "program": "The DFT code and BoltzTraP2 26.3.1"}, "notes": ["A carrier's mass is the harmonic mean over directions.", "The distance to the next band is the least at one k-point, among the states within 0.1 eV of the edge.", "The masses are averaged over magnetic domains.", "The moments are held in their order, which a real crystal may have lost at 300 K. Another order, even of nearly the same energy, can halve or double a heavy mass.", "Values are capped at 50 mₑ. A heavier mass is only rough, and the interpolation's noise can make it far too light.", "These masses can depend strongly on the U, and with the same U two codes differed by a quarter in one of our tests. Real carriers in such a crystal may hop as small polarons, which are left out.", "The remaining notes are on the crystal's structure and ground state.", "In our tests on oxides, the gap in r²SCAN with a U missed measured ones by 0.5 eV on average, and was about as often too wide as too narrow.", "r²SCAN+U can choose the wrong magnetic order, or give one to a crystal that really has none."], "caution": "Some of these results are doubtful; see the notes after them.", "structure": {"origin_choice": 2, "cell": {"a": 3.931, "c": 14.375}, "sites": [["Sr", "2c", 0.25, 0.25, 0.0958], ["Sr", "2c", 0.25, 0.25, 0.343], ["Fe", "2c", 0.25, 0.25, 0.7937], ["O", "2c", 0.25, 0.25, 0.9256], ["O", "4f", 0.75, 0.25, 0.2297], ["Cl", "2c", 0.25, 0.25, 0.5764]], "relaxed_in": "r²SCAN+U (U = 2.5 eV on Fe)", "starting_structure": "a measured one from the Crystallography Open Database"}, "values": {"electron_mass_mₑ": 30, "electron_masses_by_direction_mₑ": {"in the ab plane": 20, "along c": "over 50"}, "electron_density_of_states_mass_mₑ": 18, "effective_density_of_conduction_states_at_300_K_per_cm3": 1.9e+21, "distance_to_the_next_conduction_band_of_its_spin_eV": 0.0, "hole_mass_mₑ": 1.2, "hole_masses_by_direction_mₑ": {"in the ab plane": 0.83, "along c": "over 50"}, "hole_density_of_states_mass_mₑ": 4.1, "effective_density_of_valence_states_at_300_K_per_cm3": 2.1e+20, "distance_to_the_next_valence_band_of_its_spin_eV": 0.0}, "ground_state": {"method": "r²SCAN+U", "program": "dft", "energy_above_hull_meV_per_atom": 0, "magnetic_order": "antiferromagnetic"}, "notes_on_the_results": {"notes": ["Electrons: 19.8 mₑ in the ab plane and 5300 along c, with a harmonic mean of 29.6. Their density-of-states mass, with all bands and valleys, is 17.7 mₑ. At the edge's own wavevector, the next band of its spin lies 0.07 eV higher. Among the states within 0.1 eV of the edge, that vertical distance falls to zero.", "Holes: 0.83 mₑ in the ab plane and 420 along c, with a harmonic mean of 1.24. Their density-of-states mass, with all bands and valleys, is 4.09 mₑ. At the edge's own wavevector, the next band of its spin lies 0.01 eV lower. Among the states within 0.1 eV of the edge, that vertical distance falls to zero.", "The magnetic cell is twice as large as the crystal's primitive cell. That folds the bands, so the next band can be the same one, brought from another wavevector."], "on_the_method": {"known_error": "We have no test on magnets or on bands as narrow as its electrons', whose masses depend strongly on the functional and the U, and whose real carriers often hop as small polarons."}}, "run_times": {"this_property": ["r²SCAN+U single point with band energies, 6 runs (28 atoms, 100 k-points, spin-polarised): from 18 s (bands at 38 k-points) to 5.2 min (bands at 248 k-points) on 16 vCPUs, summing to 9.9 min.", "BoltzTraP2, band interpolation and Boltzmann transport (28 atoms, 24 bands, 446 irreducible k-points): 6 s on 4 vCPUs (AMD EPYC).", "Together these used 2.6 vCPU-hours."]}}